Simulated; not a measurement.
{"formula": "CaCd2P2", "space_group": "P-3m1", "property": "Seebeck coefficient against doping and temperature", "of": {"carriers": "electrons"}, "method": {"name": "Boltzmann equation at a constant relaxation time, on r²SCAN's bands with spin–orbit coupling", "program": "The DFT code and BoltzTraP2 26.3.1", "known_error": "In our only tests with gaps over 1 eV in r²SCAN, on three oxides and TiCoSb, whose gaps reach 2.2 eV, it fell short of all 14 measured coefficients, typically by a third."}, "notes": ["BoltzTraP2 interpolated the bands from 374 k-points that symmetry leaves distinct, and misses further points near the edges by about 1 meV.", "Each mass is that of one parabolic band with as many electrons and the same conductivity or Seebeck coefficient.", "The values without an axis are for grains of all orientations side by side.", "While one sign of carrier conducts, the coefficient depends on how the relaxation time changes with energy, and not on its length. The second set of values has scattering in proportion to the density of states, which in doped crystals missed measurements by more, nearly always falling short, and sometimes had the wrong sign.", "Doping only moves the Fermi level in the static crystal's bands, which is crude at 10²¹ per cm³. Phonon drag and polarons are left out, and whether the crystal can be so doped or so heated isn't calculated.", "The remaining notes are on the crystal's structure and ground state.", "The gap in r²SCAN is typically 20 to 30% too narrow, by our tests."], "values": {"net_doping_per_cm3": [1e+18, 1e+19, 1e+20, 1e+21], "seebeck_coefficient_microvolt_per_K": {"300 K": [-303, -162, -100, -47], "600 K": [-500, -319, -188, -88], "900 K": [-622, -428, -257, -122]}, "seebeck_coefficient_with_scattering_by_density_of_states_microvolt_per_K": {"300 K": [-201, -51, -7, -11], "600 K": [-331, -150, -38, -23], "900 K": [-432, -240, -88, -35]}, "seebeck_coefficient_by_axis_microvolt_per_K": {"a": {"300 K": [-312, -168, -98, -47], "600 K": [-504, -321, -187, -89], "900 K": [-622, -428, -257, -123]}, "c": {"300 K": [-246, -110, -126, -40], "600 K": [-468, -301, -204, -78], "900 K": [-613, -423, -260, -113]}}, "conductivity_over_relaxation_time_1e18_per_ohm_m_s": {"300 K": [0.15, 1.3, 10, 71], "600 K": [0.11, 1.1, 9.1, 68], "900 K": [0.089, 0.88, 8.1, 64]}, "conductivity_over_relaxation_time_by_axis_1e18_per_ohm_m_s": {"a": {"300 K": [0.19, 1.8, 14, 97], "600 K": [0.15, 1.5, 13, 93], "900 K": [0.12, 1.2, 11, 87]}, "c": {"300 K": [0.066, 0.39, 2.4, 21], "600 K": [0.033, 0.3, 2.4, 19], "900 K": [0.025, 0.24, 2.2, 17]}}, "undoped_seebeck_coefficient_microvolt_per_K": {"900 K": -272}, "undoped_seebeck_coefficient_with_scattering_by_density_of_states_microvolt_per_K": {"900 K": -596}, "undoped_seebeck_coefficient_by_axis_microvolt_per_K": {"a": {"900 K": -417}, "c": {"900 K": 373}}, "undoped_conductivity_over_relaxation_time_1e18_per_ohm_m_s": {"900 K": 0.0019}, "undoped_conductivity_over_relaxation_time_by_axis_1e18_per_ohm_m_s": {"a": {"900 K": 0.0024}, "c": {"900 K": 0.0011}}, "undoped_carriers_of_each_sign_per_cm3": {"900 K": 1.4e+16}, "fermi_level_above_the_conduction_band_bottom_eV": {"300 K": [-0.01, 0.07, 0.19, 0.4], "600 K": [-0.12, 0.0, 0.15, 0.38], "900 K": [-0.28, -0.1, 0.09, 0.35]}, "conductivity_mass_in_electron_masses": {"300 K": [0.19, 0.22, 0.28, 0.4], "600 K": [0.25, 0.26, 0.31, 0.41], "900 K": [0.32, 0.32, 0.35, 0.44]}, "seebeck_mass_in_electron_masses": {"300 K": [0.22, 0.32, 0.78, 1.6], "600 K": [0.53, 0.59, 0.94, 1.6], "900 K": [0.9, 0.93, 1.1, 1.5]}, "highest_power_factor_over_relaxation_time_1e10_W_per_m_K2_s": {"300 K": 16, "600 K": 54, "900 K": 95}, "doping_at_that_power_factor_per_cm3": {"300 K": 5e+20, "600 K": 8e+20, "900 K": 9e+20}, "seebeck_coefficient_at_that_power_factor_microvolt_per_K": {"300 K": -62, "600 K": -99, "900 K": -126}, "with_a_coefficient_of_at_least_100_microvolt_per_K": {"highest_power_factor_over_relaxation_time_1e10_W_per_m_K2_s": {"300 K": 10, "600 K": 54}, "doping_at_that_power_factor_per_cm3": {"300 K": 1e+20, "600 K": 7e+20}, "seebeck_coefficient_at_that_power_factor_microvolt_per_K": {"300 K": -100, "600 K": -101}}, "gap_of_these_bands_eV": 1.32}, "structure": {"cell": {"a": 4.288, "c": 7.043}, "sites": [["Ca", "1a", 0, 0, 0], ["Cd", "2d", "1/3", "2/3", 0.3617], ["P", "2d", "1/3", "2/3", 0.7592]], "relaxed_in": "r²SCAN", "starting_structure": "a measured one from the Crystallography Open Database"}, "ground_state": {"method": "r²SCAN", "program": "dft", "energy_above_hull_meV_per_atom": 0, "magnetic_order": "none"}, "notes_on_the_results": {"notes": ["The bands have a gap of 1.32 eV, against a gap of 1.34 eV without spin–orbit coupling.", "Within 0.3 eV of their bottom, the conduction bands have minima at Γ (one valley), at Γ (one valley, 0.14 eV higher) and at M (3 valleys, 0.22 eV higher). Valleys with a barrier of under 15 meV between them count as one.", "The undoped values hang on the gap, and the coefficient above all on the assumption that electrons and holes have the same relaxation time. At 900 K they hold only for a perfect crystal, since a real one's defects can outnumber so few carriers. At 300 and 600 K the gap is too wide for the sums to give them.", "The highest power factor is sought among the dopings of 10¹⁷ to 10²¹ per cm³ that give the coefficient the carriers' own sign, and leave the Fermi level within 0.5 eV of the gap. At 300 and 600 K its coefficient is under 100 μV/K in size, so the carriers' own conduction of heat would leave a poor thermoelectric."]}, "run_times": {"this_property": ["r²SCAN+SOC single point with band energies, 3 runs (5 atoms, 108 k-points): from 8 s (bands at 142 k-points) to 18 s (bands at 192 k-points) on 16 vCPUs (AMD EPYC), summing to 35 s.", "r²SCAN+SOC single point with band energies (5 atoms, 108 k-points, bands at 18 k-points): 11 s on 4 vCPUs (Intel Xeon).", "BoltzTraP2, band interpolation and Boltzmann transport (5 atoms, 8 bands, 374 irreducible k-points): 22 s on 4 vCPUs (AMD EPYC).", "BoltzTraP2, band interpolation and search for valleys (5 atoms, 8 bands, 374 irreducible k-points): 20 s on 4 vCPUs (AMD EPYC).", "Together these used 13 vCPU-minutes."]}}